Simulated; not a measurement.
{"series": "the reactions of one O vacancy (at O134, a vacancy of O) in a stack of amorphous Al₂O₃ on amorphous In₃GaZn₂O₈, by the reagent", "what_changes": "the reagent", "about": "These values are gathered from the members' own records, and the series may have further members that aren't given here. A pair of members is compared in the methods that have both. The methods disagree on it if two put it in opposite orders, each by more than any stated margin, and it's otherwise too close to tell if one is within that margin. Signs are counted likewise. A percentage is null where the mean size is within the margin. Agreement between methods doesn't show that they're right.", "quantities": [{"quantity": "the barrier from the start, in eV", "methods_and_checks": ["Plane-wave PAW DFT, with waves that fade out about a cutoff of 510 eV and end at 561, the one k-point (¼, ¼, ¼) and 0.01 eV of Gaussian smearing. A learned potential proposed each route, and r²SCAN and HSE06 each relaxed its ends and its elastic band, unless a member's note says otherwise. The other hybrids are single points on HSE06's path, and the other functionals on r²SCAN's. Each member has its own lowest route, so the partner atoms can differ, as well as what the series changes. A route has a start and an end. Each is this route's own local minimum, with the reactants or the products side by side, and their lowest form can lie well under it. Against 10 measured activation energies of H₂'s reaction with dangling bonds and of the H's loss, with zero-point terms, HSE06 was 0.35 eV off on average (16% of their size). That missed our marks, but beat predicting no change between like cases. The others' mean misses were: HISS 0.36 eV (17%), r²SCAN 0.39 eV (18%). At the Si and Ge of a channel, its barriers counted from H₂ in the gas were on average 0.33 eV too low (21%), and its energies to free an H atom 0.48 eV too high (18%). Some of the measured barriers count from H₂ dissolved in the oxide, which could move that first error by 0.1 eV (6%) either way. Those are all in Si, SiGe, SiC or SiO₂, and no other material's, passivant's or step's energy was checked."], "members": [{"member": "H that leaves", "note": "The step is H in the O vacancy → the vacancy + H on a nearby anion, in a cell of charge +1. The two paths differ in whether Zn44–O104 and Zn44–O264 change, so some of the functionals' spread may come from that.", "HSE06": 2.08, "HISS": 2.35, "r²SCAN": 2.08}, {"member": "a proton that strips its H", "note": "The step is H in the O vacancy + H on a nearby anion → the vacancy + H₂, in a cell of charge +2. In HSE06 and r²SCAN an atom over 5 Å away moves by over 0.4 Å between the ends, so the energies may include a change in the stack itself. The two paths differ in whether In31–O218, O97–Al187, Ga18–O129 and Al170–O222 change, so some of the functionals' spread may come from that.", "HSE06": 1.14, "HISS": 1.3, "r²SCAN": 0.96}], "agreement": {"margin": 0.05, "all methods": {"on_each_member's_sign": {"agree": 2, "disagree": 0}, "on_each_pair's_order": {"agree": 1, "disagree": 0}}, "HISS against HSE06": {"on_each_member's_sign": {"agree": 2, "disagree": 0}, "on_each_pair's_order": {"agree": 1, "disagree": 0}, "mean_difference": 0.215, "mean_absolute_difference_as_percent_of_the_mean_size": 13.4, "mean_absolute_difference_in_changes_between_members_as_percent_of_their_mean_size": 11.7}, "r²SCAN against HSE06": {"on_each_member's_sign": {"agree": 2, "disagree": 0}, "on_each_pair's_order": {"agree": 1, "disagree": 0}, "mean_difference": -0.09, "mean_absolute_difference_as_percent_of_the_mean_size": 5.6, "mean_absolute_difference_in_changes_between_members_as_percent_of_their_mean_size": 19.1}}}, {"quantity": "the reverse barrier, in eV", "methods_and_checks": ["Plane-wave PAW DFT, with waves that fade out about a cutoff of 510 eV and end at 561, the one k-point (¼, ¼, ¼) and 0.01 eV of Gaussian smearing. A learned potential proposed each route, and r²SCAN and HSE06 each relaxed its ends and its elastic band, unless a member's note says otherwise. The other hybrids are single points on HSE06's path, and the other functionals on r²SCAN's. Each member has its own lowest route, so the partner atoms can differ, as well as what the series changes. A route has a start and an end. Each is this route's own local minimum, with the reactants or the products side by side, and their lowest form can lie well under it. Against 10 measured activation energies of H₂'s reaction with dangling bonds and of the H's loss, with zero-point terms, HSE06 was 0.35 eV off on average (16% of their size). That missed our marks, but beat predicting no change between like cases. The others' mean misses were: HISS 0.36 eV (17%), r²SCAN 0.39 eV (18%). At the Si and Ge of a channel, its barriers counted from H₂ in the gas were on average 0.33 eV too low (21%), and its energies to free an H atom 0.48 eV too high (18%). Some of the measured barriers count from H₂ dissolved in the oxide, which could move that first error by 0.1 eV (6%) either way. Those are all in Si, SiGe, SiC or SiO₂, and no other material's, passivant's or step's energy was checked."], "members": [{"member": "H that leaves", "note": "The step is H in the O vacancy → the vacancy + H on a nearby anion, in a cell of charge +1. The two paths differ in whether Zn44–O104 and Zn44–O264 change, so some of the functionals' spread may come from that.", "HSE06": 1.1, "HISS": 1.22, "r²SCAN": 0.9}, {"member": "a proton that strips its H", "note": "The step is H in the O vacancy + H on a nearby anion → the vacancy + H₂, in a cell of charge +2. In HSE06 and r²SCAN an atom over 5 Å away moves by over 0.4 Å between the ends, so the energies may include a change in the stack itself. The two paths differ in whether In31–O218, O97–Al187, Ga18–O129 and Al170–O222 change, so some of the functionals' spread may come from that.", "HSE06": 1.25, "HISS": 1.27, "r²SCAN": 1.32}], "agreement": {"margin": 0.05, "all methods": {"on_each_member's_sign": {"agree": 2, "disagree": 0}, "on_each_pair's_order": {"agree": 0, "disagree": 0, "too_close_to_tell": 1}}, "HISS against HSE06": {"on_each_member's_sign": {"agree": 2, "disagree": 0}, "on_each_pair's_order": {"agree": 0, "disagree": 0, "too_close_to_tell": 1}, "mean_difference": 0.07, "mean_absolute_difference_as_percent_of_the_mean_size": 6.0, "mean_absolute_difference_in_changes_between_members_as_percent_of_their_mean_size": 66.7}, "r²SCAN against HSE06": {"on_each_member's_sign": {"agree": 2, "disagree": 0}, "on_each_pair's_order": {"agree": 1, "disagree": 0}, "mean_difference": -0.065, "mean_absolute_difference_as_percent_of_the_mean_size": 11.5, "mean_absolute_difference_in_changes_between_members_as_percent_of_their_mean_size": 180.0}}}, {"quantity": "the reaction energy, in eV", "methods_and_checks": ["Plane-wave PAW DFT, with waves that fade out about a cutoff of 510 eV and end at 561, the one k-point (¼, ¼, ¼) and 0.01 eV of Gaussian smearing. A learned potential proposed each route, and r²SCAN and HSE06 each relaxed its ends and its elastic band, unless a member's note says otherwise. The other hybrids are single points on HSE06's path, and the other functionals on r²SCAN's. Each member has its own lowest route, so the partner atoms can differ, as well as what the series changes. A route has a start and an end. Each is this route's own local minimum, with the reactants or the products side by side, and their lowest form can lie well under it. Against 10 measured activation energies of H₂'s reaction with dangling bonds and of the H's loss, with zero-point terms, HSE06 was 0.35 eV off on average (16% of their size). That missed our marks, but beat predicting no change between like cases. The others' mean misses were: HISS 0.36 eV (17%), r²SCAN 0.39 eV (18%). At the Si and Ge of a channel, its barriers counted from H₂ in the gas were on average 0.33 eV too low (21%), and its energies to free an H atom 0.48 eV too high (18%). Some of the measured barriers count from H₂ dissolved in the oxide, which could move that first error by 0.1 eV (6%) either way. Those are all in Si, SiGe, SiC or SiO₂, and no other material's, passivant's or step's energy was checked."], "members": [{"member": "H that leaves", "note": "The step is H in the O vacancy → the vacancy + H on a nearby anion, in a cell of charge +1. The two paths differ in whether Zn44–O104 and Zn44–O264 change, so some of the functionals' spread may come from that.", "HSE06": 0.98, "HISS": 1.12, "r²SCAN": 1.18}, {"member": "a proton that strips its H", "note": "The step is H in the O vacancy + H on a nearby anion → the vacancy + H₂, in a cell of charge +2. In HSE06 and r²SCAN an atom over 5 Å away moves by over 0.4 Å between the ends, so the energies may include a change in the stack itself. The two paths differ in whether In31–O218, O97–Al187, Ga18–O129 and Al170–O222 change, so some of the functionals' spread may come from that.", "HISS": 0.03}]}]}